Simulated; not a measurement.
{"formula": "MoMnPt2", "space_group": "P4/mmm", "property": "electric field gradients and quadrupole couplings", "method": {"name": "r²SCAN", "program": "dft", "known_error": "These runs use the DFT code's usual PAW data, as the ground state did."}, "notes": ["The gradients are for atoms at rest. Vzz is the tensor's principal value of largest size. A coupling is the size of eQVzz/h, for the isotope's tabulated quadrupole moment Q (Stone, IAEA, INDC(NDS)-0833, 2021).", "Spin–orbit coupling is left out, which can move the gradients at and beside Pt. In our tests it moved some heavy elements' by next to nothing, and Bi's in Bi₂Se₃ by over half.", "We haven't compared a gradient at Pt with measurement, so the known error doesn't cover it.", "The gradients are those of the magnetic state, whose order, uneven filling of the orbitals or slight distortion can give a site a gradient or an asymmetry that the structure's symmetry forbids. Where it makes a site's atoms differ, the largest is given. An NQR line leaves out the hyperfine field of that order, which would split it.", "The remaining notes are on the crystal's structure and ground state.", "r²SCAN can give a metal moments that are too large, or that the real one lacks, and can choose the wrong order."], "caution": "Some of these results are doubtful; see the notes after them.", "structure": {"cell": {"a": 2.765, "c": 7.82}, "sites": [["Mo", "1a", 0, 0, 0], ["Mn", "1b", 0, 0, 0.5], ["Pt", "2h", 0.5, 0.5, 0.2537]], "relaxed_in": "r²SCAN", "starting_structure": "a calculated one from the Alexandria database"}, "values": {"sites": {"Mo": {"Vzz_1e21_V_per_m2": -0.33, "asymmetry": 0.0, "isotope": "95Mo", "quadrupole_coupling_size_MHz": 0.174, "highest_NQR_line_MHz": 0.052}, "Mn": {"Vzz_1e21_V_per_m2": -0.85, "asymmetry": 0.0, "isotope": "55Mn", "quadrupole_coupling_size_MHz": 6.77, "highest_NQR_line_MHz": 2.03}, "Pt": {"Vzz_1e21_V_per_m2": 0.35, "asymmetry": 0.0, "Vzz_axis": "along c"}}}, "ground_state": {"method": "r²SCAN", "program": "dft", "energy_above_hull_meV_per_atom": 40, "magnetic_order": "antiferromagnetic"}, "notes_on_the_results": {"notes": ["At Pt, a coarser mesh of k-points changes the gradient by 20%.", "By Löwdin's projections in the DFT code, Pt's d orbitals hold 8.95 electrons, and dxy + dx²−y² − (dxz + dyz)/2 − dz² is −0.05, with z along the axis of Vzz. These counts move charge from anions to cations, so they compare only between sites with like neighbours, and to about 0.03 electron. A positive imbalance makes Vzz more positive, but uneven p orbitals, which aren't counted, often outweigh it.", "The gradient at Pt is what is left of large parts that cancel.", "At Mo and Mn, a coarser mesh of k-points may change the gradient by up to a quarter, or by 0.04 × 10²¹ V/m² where it is small."]}, "run_times": {"this_property": ["r²SCAN single point with electric field gradients (8 atoms, 3,150 k-points, spin-polarised): 73 s on 16 vCPUs (Intel Xeon).", "r²SCAN single point with electric field gradients on a coarser k-mesh as a check (8 atoms, 1,536 k-points, spin-polarised): 2.2 min on 4 vCPUs (Intel Xeon).", "r²SCAN single point (8 atoms, 810 k-points, spin-polarised): 40 s on 4 vCPUs (AMD EPYC).", "Together these used 31 vCPU-minutes."]}}